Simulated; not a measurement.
{"formula": "In2HfS3", "space_group": "P2_1/m", "property": "Seebeck coefficient against doping and temperature", "of": {"carriers": "holes"}, "method": {"name": "Boltzmann equation at a constant relaxation time, on r²SCAN's bands with spin–orbit coupling and without rVV10", "program": "The DFT code and BoltzTraP2 26.3.1", "known_error": "In our tests on six undoped semimetals at 300 K, it had the wrong sign in four, and missed the measured coefficients by 9 to 177 μV/K. In later tests with the DFT code on ScAs and WSi₂, whose bands overlap by over 1 eV, it had the right signs, and missed their small coefficients by up to 7 μV/K. In our tests on 18 doped crystals with gaps under 1 eV in r²SCAN, it missed 76 measured coefficients by 24 μV/K in the median, and nine in ten by under 100. Our checks add no k-points between the lines that a note describes, so a value can occasionally be off by several times what they show, above all where many bands cross near an edge, as in a supercell."}, "notes": ["Each mass is that of one parabolic band with as many holes and the same conductivity or Seebeck coefficient. Those are of the holes alone, and count the undoped crystal's own among them.", "While one sign of carrier conducts, the coefficient depends on how the relaxation time changes with energy, and not on its length. The second set of values has scattering in proportion to the density of states, which in doped crystals missed measurements by more, nearly always falling short, and sometimes had the wrong sign.", "Doping only moves the Fermi level in the static crystal's bands, which is crude at 10²¹ per cm³. Phonon drag and polarons are left out, and whether the crystal can be so doped or so heated isn't calculated."], "caution": "Some of these results are doubtful; see the notes after them.", "structure": {"cell": {"a": 8.917, "b": 3.674, "c": 9.018, "beta": 100.08}, "sites": [["In", "2e", 0.0002, 0.25, 0.1793], ["In", "2e", 0.7543, 0.25, 0.5494], ["Hf", "2e", 0.4094, 0.25, 0.8263], ["S", "2e", 0.1527, 0.25, 0.6647], ["S", "2e", 0.499, 0.25, 0.3277], ["S", "2e", 0.6729, 0.25, 0.0044]], "relaxed_in": "r²SCAN+rVV10", "starting_structure": "a calculated one, made by putting other elements into a structure from the Materials Project or the Crystallography Open Database and relaxing it with the learned potential PET-OMat"}, "values": {"net_doping_per_cm3": [1e+18, 1e+19, 1e+20, 1e+21], "seebeck_coefficient_microvolt_per_K": {"300 K": [8, 92, 88, 11], "600 K": [-19, 4, 106, 23], "900 K": [-32, -21, 62, 35]}, "seebeck_coefficient_with_scattering_by_density_of_states_microvolt_per_K": {"300 K": [-15, 56, 66, 3], "600 K": [5, 20, 83, 7], "900 K": [21, 27, 67, 12]}, "seebeck_coefficient_by_axis_microvolt_per_K": {"best conducting": {"300 K": [144, 177, 86, 8], "600 K": [96, 111, 125, 17], "900 K": [78, 85, 116, 27]}, "second": {"300 K": [-181, -120, 103, 19], "600 K": [-169, -156, 46, 38], "900 K": [-170, -163, -60, 56]}, "third": {"300 K": [-70, 18, 75, 7], "600 K": [-70, -54, 49, 16], "900 K": [-81, -75, -20, 34]}}, "conductivity_over_relaxation_time_1e18_per_ohm_m_s": {"300 K": [1.4, 1.6, 7.4, 40], "600 K": [4.7, 4.7, 7.7, 40], "900 K": [8.7, 8.7, 9.9, 39]}, "conductivity_over_relaxation_time_by_axis_1e18_per_ohm_m_s": {"best conducting": {"300 K": [2.4, 3.2, 18, 86], "600 K": [7.6, 8.1, 18, 85], "900 K": [14, 14, 20, 83]}, "second": {"300 K": [1.6, 1.2, 3.1, 33], "600 K": [5.4, 5.0, 4.4, 33], "900 K": [11, 10, 8.0, 33]}, "third": {"300 K": [0.36, 0.34, 1.3, 1.2], "600 K": [1.0, 0.98, 1.2, 1.3], "900 K": [1.5, 1.5, 1.4, 1.5]}}, "undoped_seebeck_coefficient_microvolt_per_K": {"300 K": -3, "600 K": -22, "900 K": -33}, "undoped_seebeck_coefficient_with_scattering_by_density_of_states_microvolt_per_K": {"300 K": -23, "600 K": 3, "900 K": 21}, "undoped_seebeck_coefficient_by_axis_microvolt_per_K": {"best conducting": {"300 K": 137, "600 K": 94, "900 K": 77}, "second": {"300 K": -184, "600 K": -170, "900 K": -170}, "third": {"300 K": -79, "600 K": -72, "900 K": -82}}, "undoped_conductivity_over_relaxation_time_1e18_per_ohm_m_s": {"300 K": 1.4, "600 K": 4.7, "900 K": 8.7}, "undoped_conductivity_over_relaxation_time_by_axis_1e18_per_ohm_m_s": {"best conducting": {"300 K": 2.3, "600 K": 7.5, "900 K": 14}, "second": {"300 K": 1.6, "600 K": 5.5, "900 K": 11}, "third": {"300 K": 0.36, "600 K": 1.0, "900 K": 1.5}}, "undoped_carriers_of_each_sign_per_cm3": {"300 K": 8.7e+18, "600 K": 3.1e+19, "900 K": 6.6e+19}, "fermi_level_below_the_valence_band_top_eV": {"300 K": [-0.02, -0.01, 0.08, 0.49], "600 K": [-0.02, -0.02, 0.06, 0.48], "900 K": [-0.02, -0.01, 0.05, 0.48]}, "conductivity_mass_in_electron_masses": {"300 K": [0.36, 0.36, 0.38, 0.7], "600 K": [0.4, 0.4, 0.42, 0.71], "900 K": [0.44, 0.44, 0.46, 0.72]}, "seebeck_mass_in_electron_masses": {"300 K": [0.82, 0.81, 0.68, 0.37], "600 K": [0.68, 0.68, 0.63, 0.38], "900 K": [0.61, 0.61, 0.59, 0.39]}, "highest_power_factor_over_relaxation_time_1e10_W_per_m_K2_s": {"300 K": 6.4, "600 K": 10, "900 K": 12}, "doping_at_that_power_factor_per_cm3": {"300 K": 6e+19, "600 K": 2e+20, "900 K": 3e+20}, "seebeck_coefficient_at_that_power_factor_microvolt_per_K": {"300 K": 117, "600 K": 97, "900 K": 84}, "with_a_coefficient_of_at_least_100_microvolt_per_K": {"highest_power_factor_over_relaxation_time_1e10_W_per_m_K2_s": {"600 K": 10}, "doping_at_that_power_factor_per_cm3": {"600 K": 1e+20}, "seebeck_coefficient_at_that_power_factor_microvolt_per_K": {"600 K": 101}}, "gap_of_these_bands_eV": 0.03}, "ground_state": {"method": "r²SCAN+rVV10", "program": "dft", "energy_above_hull_meV_per_atom": 32, "magnetic_order": "none"}, "notes_on_the_results": {"notes": ["The undoped crystal's own electrons and holes change the coefficient by 10 μV/K or more up to 10¹⁹ per cm³ at 300 K, up to 10²⁰ at 600 K and up to 10²⁰ at 900 K, and the second set's often at heavier doping and lower temperature too. Those values, of which some even have their sign reversed, hang on the gap, and on giving electrons and holes the same relaxation time. r²SCAN usually makes a gap too narrow. HSE06 gives these bands a gap of 0.11 eV.", "The bands have a gap of 0.03 eV, against a gap of 0.05 eV without spin–orbit coupling. A narrow gap or an overlap can change much with the method, and these results with it.", "Within 0.3 eV of their top, the valence bands have maxima at the zone-boundary point k = (0, 0, 0.5) (one valley). Here k is in the reciprocal axes of the conventional cell. Valleys with a barrier of under 15 meV between them count as one. Where two bands cross, the interpolation can make the crossing look like a valley.", "The sums count the calculated bands' states within 1.2 eV of the band edges, with BoltzTraP2's limit on the Fermi function's argument (fd._FD_XMAX) set to 60. For the second set, our script finds the mean squared velocity at each energy in bins of 0.005 meV, on up to eight randomly shifted k-meshes.", "BoltzTraP2 interpolated the bands from 3,156 k-points that symmetry leaves distinct, and misses further points near the edges by about 2 meV. The crystal's lattice planes lie up to 8.9 Å apart, so each k-point near a band edge was put on a line of 12 across the zone, at right angles to those planes. As a check, the sums were repeated with lines of half as many, and with a Fourier series that is smoother from one line to the next, and on a coarser mesh of the interpolated bands, each time with other random shifts. That changes the given tables of Seebeck coefficients and conductivities by 5% or less, with a coefficient's size taken as at least 86 μV/K and at most 500.", "If the real crystal has a gap, even HSE06 may leave it too narrow or closed, since the structure was relaxed without one, which can move the bonds that set it.", "The undoped values hang on the gap, and the coefficient above all on the assumption that electrons and holes have the same relaxation time. At 600 and 900 K the two sets disagree even in its sign, so the bands alone don't settle it.", "The values without an axis are for grains of all orientations side by side. In so low a symmetry the axes are the conductivity's principal ones, which are found anew at each doping and temperature. It can conduct under 5% as well along the third as it does at best, so the coefficient there is of little use, and a few carriers of the other sign can set it.", "The highest power factor is sought among the dopings of 10¹⁷ to 10²¹ per cm³ that give the coefficient the carriers' own sign, and leave the Fermi level within 0.5 eV of the gap. At 600 and 900 K its coefficient is under 100 μV/K in size, so the carriers' own conduction of heat would leave a poor thermoelectric.", "The remaining notes are on the crystal's structure and ground state.", "The crystal's relaxation moved far from the starting structure.", "The ground state's bands, in r²SCAN+rVV10, touch or overlap only slightly, and that functional can close a real gap."]}, "run_times": {"this_property": ["r²SCAN single point, 2 runs (12 atoms): 7 s (36 k-points) and 15 s (150 k-points) on 4 vCPUs (AMD EPYC).", "r²SCAN single point with band energies, 2 runs (12 atoms, 90 k-points): 10 s (bands at 48 k-points) and 11 s (bands at 148 k-points) on 16 vCPUs.", "r²SCAN single point with band energies, 2 runs (12 atoms, 90 k-points): 28 s (bands at 15 k-points) and 35 s (bands at 25 k-points) on 4 vCPUs (Intel Xeon).", "r²SCAN+SOC single point with band energies, 4 runs (12 atoms, 72 k-points): from 27 s (bands at 48 k-points) to 78 s (bands at 203 k-points) on 16 vCPUs, summing to 4.2 min.", "r²SCAN+SOC single point with band energies, 10 runs (12 atoms, 72 k-points): from 2.0 min to 6.6 min (both of those: bands at 242 k-points) on 16 vCPUs (Intel Xeon), summing to 47 min.", "BoltzTraP2, band interpolation and Boltzmann transport, 3 runs (12 atoms, 6 bands): from 2.4 min (2,425 irreducible k-points) to 3.1 min (3,156 irreducible k-points) on 16 vCPUs, summing to 8.0 min.", "BoltzTraP2, band interpolation and Boltzmann transport (12 atoms, 6 bands, 3,156 irreducible k-points): 76 s on 4 vCPUs (AMD EPYC).", "BoltzTraP2, band interpolation and search for valleys (12 atoms, 6 bands, 739 irreducible k-points): 23 s on 4 vCPUs (Intel Xeon).", "Together these used 16 vCPU-hours."]}}